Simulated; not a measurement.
{"formula": "MgFeO3", "space_group": "Pnma", "property": "band gap", "method": {"name": "HSE06, without phonons or spin–orbit coupling", "program": "dft", "known_error": "In our tests HSE06 and r²SCAN disagreed on which magnets are half-metals, as on Co₂MnSi and Co₂FeSi, and we have no test of one spin's gap against measurement."}, "notes": ["HSE06 exaggerates a metal's splitting of the spins, and can make a half-metal of one that really has no such gap, or no moments.", "The calculation keeps the crystal's symmetry, so it could miss a gap that needs orbitals or charges to order, or atoms to pair.", "The remaining notes are on the crystal's structure and ground state.", "r²SCAN+U can choose the wrong magnetic order, or give one to a crystal that really has none."], "caution": "The crystal's structure or ground state is in some doubt; see the notes after the results.", "values": {"band_gap_eV": 0.0, "gap_of_one_spin_eV": 2.57, "sizes_of_the_largest_moments_within_atomic_spheres_μB": {"Fe": 3.51}}, "structure": {"cell": {"a": 5.208, "b": 7.312, "c": 4.979}, "sites": [["Mg", "4c", 0.0653, 0.25, 0.4817], ["Fe", "4a", 0, 0, 0], ["O", "4c", 0.4463, 0.25, 0.6266], ["O", "8d", 0.1938, 0.5661, 0.6901]], "relaxed_in": "r²SCAN+U (U = 2.5 eV on Fe)", "starting_structure": "a calculated one from the Open Quantum Materials Database"}, "ground_state": {"method": "r²SCAN+U", "program": "dft", "energy_above_hull_meV_per_atom": 129, "band_gap_eV": 0.0, "magnetic_order": "ferromagnetic"}, "notes_on_the_results": {"notes": ["The valence and conduction bands overlap, by at least 0.61 eV.", "It is a half-metal in HSE06: the minority spin has a gap of 2.57 eV, with the Fermi level about 1.2 eV above the gap's lower edge.", "In r²SCAN+U it is a half-metal too.", "The remaining notes are on the crystal's structure and ground state.", "Another structure of this formula, one from the Materials Project in space group P-1, lies 34 meV per atom below the crystal.", "The crystal comes out as a metal with its U, which suits insulators: a U favours moments, and an order of charges or orbitals that would open a gap can be missed."]}, "run_times": {"this_property": ["HSE06 single point with band energies, 2 runs (20 atoms, 90 k-points, bands at 17 k-points, spin-polarised): 69 to 78 s each on 16 vCPUs (AMD EPYC).", "PBEsol+U single point, 6 runs (20 atoms, 18 k-points, spin-polarised): 8 to 12 s each on 4 vCPUs (Intel Xeon), summing to 61 s.", "PBEsol+U search for the lowest filling of the orbitals (20 atoms, 18 k-points, spin-polarised, light settings): 82 s on 4 vCPUs (Intel Xeon).", "Together these used 49 vCPU-minutes."]}}